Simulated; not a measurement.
{"property": "core-level binding energies and their shifts (XPS)", "surface": "α-cristobalite SiO₂(101) with 2.4 OSiMe₃ and 2.4 OH per nm²", "species": "TiF4 (titanium tetrafluoride), adsorbed whole. Its Ti is bonded to 1 O of the surface. It accepts 1 hydrogen bond.", "structure_from": "r²SCAN+rVV10 in our DFT code relaxed it, after a search with a learned potential. It's the lowest structure found in which the adsorbate stays whole, and its reactions, which may lead lower, weren't searched for. In that functional it lies at -0.86 eV from the clean slab and the free adsorbate.", "series": ["Core levels after adsorption of compounds of Ti on α-cristobalite SiO₂(101) with 2.4 OSiMe₃ and 2.4 OH per nm², changing the ligands", "Core levels after adsorption of the compounds MF4 on α-cristobalite SiO₂(101) with 2.4 OSiMe₃ and 2.4 OH per nm², changing the central atom M", "Core levels after adsorption of TiF4 on the metals, nitrides and oxides that meet in selective deposition, changing the surface"], "slab": "The slab was cut from the bulk crystal, with two sheets of tetrahedra. Its lowest layers are held at the bulk's places, and their cut bonds are capped with H. Its top was annealed with the learned potential PET-MAD-S 1.6, and r²SCAN+rVV10 then chose among several forms. SiMe₃ took the place of H in half of the silanols. Here its cell has 64 O, 36 Si, 48 H, 12 C, Ti and 4 F in all, on 1.63 nm², which makes 0.61 of the added species per nm². The groups are crowded, and this is one of several ways to place them.", "definition": "A binding energy is the energy that takes one electron out of that atom's core shell, with the other electrons relaxed and the nuclei held, as in the main line of an X-ray photoelectron spectrum (XPS). It counts from the clean face's vacuum level, with the substrate's own lines held where they are on the clean face, as spectra are aligned in practice. A measured spectrum counts from the sample's Fermi level, and so lies several eV lower, so it's the distances between the lines here, the substrate's included, that compare with one. A shift is this line less the other, so that a positive one is a higher binding energy. Its initial-state part is the change in the depth of the shell's Kohn–Sham level without a hole, and its final-state part is the rest, which is negative where the hole is better screened. Satellites, multiplets and vibrations are left out.", "method": "Plane-wave PAW DFT in VASP 6.6.1, in r²SCAN, HSE06 and PBEsol, all on that one structure, with a cutoff of 450 eV, real-space projectors, Gaussian smearing of 0.05 eV, the Γ point, and the Coulomb kernel cut off across the vacuum. The PAW files are O, Si_GW, H, C, Ti_sv and F. Each energy is the difference of two self-consistent total energies, with and without the hole (ΔSCF). The hole is spherical and has no spin, and the rest of the core is frozen. The runs have no spin. The electron leaves the slab. Our own classical correction turns the thin slab, with a hole in every cell, into a thick solid with one hole. It treats the hole as a charge in a layered dielectric (after Komsa and Pasquarello, Phys. Rev. Lett. 110, 095505, 2013), whose permittivity is the slab's own answer to a field in r²SCAN. With a hole the bands' fillings are held, with few or no empty bands, so VASP's warnings of too few bands and of their order are expected. The energy is minimised until a step gains under 3 meV, or for at most 16 steps (twice, if those still gain over 30), in PBEsol from the ground state's orbitals, and then in each other functional from the last one's. That aims at the state which grows out of the ground state, though where the hole pulls an empty level down, electrons can drift into it. Charges are Bader's, from critic2, and count the hole's own. They're only a rough guide to a shift, since a hole makes its atom's basin swell, and the border between two atoms of one element moves easily. So a species' gain of Bader electrons overstates what the hole draws from the slab, most of all where its atom is bonded to the surface. A bond here is a distance within about 0.4 Å of the sum of two covalent radii.", "scale": "The calculation gives only differences, so each functional is made to match one measured line of each element, which no shift depends on: Ti 2p3/2 at 453.8 eV from the Fermi level in titanium (as given by the X-Ray Data Booklet), with HSE06 made to match r²SCAN on TiCl4 gas instead; F 1s at 694.31 eV in HF gas (as given by Beach, 1985); O 1s at 539.9 eV in H2O gas (as given by Ozaki et al., 2016); Si 2p3/2 at 107.1 eV in SiH4 gas (our estimate from the 107.3 eV that Ozaki et al., 2016 give for Si 2p, which we take for the doublet's centre). ", "known_errors": "Our lab check was on OH, water and small molecules on oxides, half of them on TiO₂. r²SCAN missed 14 measured shifts between two lines of one element in one sample by 0.30 eV on average, or 11% of their mean size (HSE06 by 0.31 eV and PBEsol by 0.29 eV), and by 1.1 at most, and had the right sign in 14 of the 14 of 0.2 eV or more. It missed 4 distances between lines of unlike elements by 0.34 eV on average, or 0.16% (HSE06 by 0.26 eV and PBEsol by 0.53 eV), and by 0.5 at most. That met our own marks. It had no case like this one, with such a species on this sort of substrate, so these values' errors may be larger. A transition metal's own line in a compound is less sure: r²SCAN missed 6 measured shifts of Ti, Cr, Fe and Co between gases by 0.45 eV on average, or 18% (HSE06 by 0.30 eV). The scale of Ti is set in a metallic crystal, and carries over to other materials less well. On such scales r²SCAN's binding energies of gases were off from measurements by -0.1 to +0.1 eV for Sn, -1.2 to -0.3 eV for Ti, -1.1 to -0.3 eV for Cr, +0.3 to +0.4 eV for Fe and +0.2 to +0.9 eV for Co (at most 0.3%), and no other element was tested. A distance between such a line and another element's has that error too, and shifts between like compounds should be surer. On the molecules by which we chose the PAW files, r²SCAN's shifts differed on average from those of all-electron PySCF, whose whole core relaxes, by 0.09 eV for Ti (3%; 3 molecules; 0.10 eV in the final-state part alone), 0.03 eV for F (3%; 8 molecules; 0.01 eV in the final-state part alone), 0.03 eV for O (2%; 8 molecules; 0.05 eV in the final-state part alone) and 0.18 eV for Si (7%; 6 molecules; 0.11 eV in the final-state part alone). In tests on a few insulators and semiconductors, a line moved by 0.03 eV on average and 0.16 at most with the holes twice as far apart, at the same coverage (21 holes, in PBEsol); by 0.03 eV on average and 0.10 at most with a thicker slab (9 holes, in PBEsol); by 0.01 eV on average and 0.08 at most with a finer k-mesh (15 holes, in PBEsol); by 0.03 eV on average and 0.13 at most with a cutoff of 600 eV and exact projectors (9 holes, in r²SCAN). Between our thin slabs of one compound, the distance of the substrate's own lines from each other varies by up to about 0.4 eV (0.7 in SrTiO₃). No shift of a surface species from a free molecule was checked against measurements, and such a one also has the error of the face's vacuum level. The lines are for this coverage, and include the field of the species in the other cells. In three PBEsol tests outside metals, a quarter of the coverage moved a line by 0.14 to 0.37 eV, or 14 to 27% of the species' change to the vacuum level. A line also depends on its structure: bonds 0.02 Å shorter moved one molecule's Hf 4f by 0.22 eV.", "substrate": {"about": "Its own lines are of a hole on one atom near the clean slab's middle, which is only 7 Å under its outermost atoms, moved by their initial-state shifts to the mean of that element's atoms there.", "binding_energy_eV": {"Si 2p3/2": {"r²SCAN": 107.84, "HSE06": 107.87, "PBEsol": 107.58}, "O 1s": {"r²SCAN": 537.27, "HSE06": 537.23, "PBEsol": 537.22}}, "electronic_permittivity_in_the_slab's_middle_in_r²SCAN": 2.2, "change_of_the_vacuum_level_from_the_clean_face's_in_r²SCAN_eV": 0.34}, "lines": [{"line": "Ti 2p3/2", "atom": "Ti1", "which_is": "Ti in TiF4, bonded to 4 F, and to O of the surface", "atoms_like_it_with_itself": 1, "bond_lengths_ang": {"F": [1.76, 1.76, 1.77, 1.79], "surface O": [2.25]}, "height_over_the_clean_face's_outermost_heavy_atom_ang": -1.5, "doubt": "Its energy was slow to settle, probably as electrons drifted into a level that the hole pulls down. So every functional's value may include some or all of that transfer, and a measured line may be split, or lie higher. The functionals differ by over 1 eV, which is far more than usual.", "binding_energy_eV": {"r²SCAN": 464.64, "HSE06": 465.2, "PBEsol": 464.18}, "shifts": [{"from": "free TiF4's Ti bonded to 4 F", "eV": {"r²SCAN": -2.73, "HSE06": -2.44, "PBEsol": -2.76}, "initial-state_part_in_r²SCAN_eV": -0.66, "final-state_part_in_r²SCAN_eV": -2.07}], "in_r²SCAN": {"bader_charge_without_and_with_the_hole_e": [2.41, 2.2], "species'_gain_of_bader_electrons_with_the_hole": 0.63, "correction_for_the_hole's_images_already_included_eV": 2.14}}, {"line": "F 1s", "atom": "F2", "which_is": "F in TiF4, bonded to Ti", "atoms_like_it_with_itself": 4, "bond_lengths_ang": {"Ti": [1.77]}, "height_over_the_clean_face's_outermost_heavy_atom_ang": -0.8, "binding_energy_eV": {"r²SCAN": 690.52, "HSE06": 690.52, "PBEsol": 690.47}, "shifts": [{"from": "free TiF4's F bonded to Ti", "eV": {"r²SCAN": -2.31, "HSE06": -2.33, "PBEsol": -2.34}, "initial-state_part_in_r²SCAN_eV": -1.13, "final-state_part_in_r²SCAN_eV": -1.18}], "in_r²SCAN": {"bader_charge_without_and_with_the_hole_e": [-0.63, 0.04], "species'_gain_of_bader_electrons_with_the_hole": 0.13, "range_of_the_like_atoms'_initial-state_shifts_from_this_one_eV": [-0.04, 0.14], "correction_for_the_hole's_images_already_included_eV": 2.18}}, {"line": "O 1s", "atom": "O3", "which_is": "surface O bonded to H and Si, and to Ti of the species", "atoms_like_it_with_itself": 1, "bond_lengths_ang": {"H": [0.97], "Si": [1.67], "species Ti": [2.25]}, "height_over_the_clean_face's_outermost_heavy_atom_ang": -3.3, "binding_energy_eV": {"r²SCAN": 538.88, "HSE06": 538.89, "PBEsol": 538.74}, "shifts": [{"from": "the substrate's own line", "eV": {"r²SCAN": 1.61, "HSE06": 1.66, "PBEsol": 1.51}, "initial-state_part_in_r²SCAN_eV": 1.32, "final-state_part_in_r²SCAN_eV": 0.29}], "in_r²SCAN": {"bader_charge_without_and_with_the_hole_e": [-1.46, -0.91], "correction_for_the_hole's_images_already_included_eV": 2.08}}], "agreement_of_the_functionals": {"shifts_whose_sign_they_agree_on": 3, "shifts_whose_sign_they_disagree_on": 0, "their_mean_span": "0.17 eV, or 8% of the shifts' mean size"}, "clean_face's_top_atoms'_binding_energies_in_r²SCAN_eV": ["O bonded to H and Si, 3.3 Å deep: 537.76", "O bonded to 2 Si, 2.7 Å deep: 536.72"], "structure": {"about": "In Å, with z along the outward normal. The atoms with lines are numbered, and the rest of the species and the slab's nearest atoms follow.", "cell_ang": [[12.857, 0.0, 0.0], [-2.052, 12.692, 0.0], [0.0, 0.0, 23.0]], "atoms": ["Ti1 0.00 0.00 0.00", "F2 -0.72 1.45 0.73", "O3 -0.10 1.38 -1.77", "F 0.12 -0.94 1.48", "F 1.73 -0.07 -0.43", "F -1.07 -1.04 -0.94", "H -0.49 2.24 -1.58", "Si 0.02 0.88 -3.36", "H 3.15 -0.98 -1.51", "H 1.26 2.48 0.74", "H -0.92 -2.96 1.48", "H -2.97 0.51 0.10", "O 0.82 -0.50 -3.25", "O 0.83 1.97 -4.21", "O -1.43 0.64 -3.98", "H 3.58 0.77 1.45", "H -3.10 -1.02 0.98", "O -0.10 -2.96 -2.85", "O 3.78 -1.65 -1.80", "O 3.73 2.20 -1.22", "H -3.54 0.50 1.76", "C -3.57 -0.05 0.82", "C 1.87 3.38 0.58", "Si -1.48 -3.80 -2.73", "O -1.76 -4.28 -1.23", "H 1.76 -3.66 0.44", "C -1.19 -4.02 1.57", "H 1.42 3.95 -0.23", "O -2.84 2.71 -3.28", "O -2.68 -2.89 -3.30"]}, "run_times": ["the ground state of a slab in VASP, in PBEsol and then r²SCAN and then HSE06, with its answer to a field (165 atoms): 1,668 s on 16 vCPUs (Intel Xeon).", "a core hole of a slab in VASP, in PBEsol and then r²SCAN and then HSE06, 3 runs (165 atoms): 1,022 to 1,301 s each on 16 vCPUs (AMD EPYC, Intel Xeon)."]}